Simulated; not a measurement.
{"formula": "K2YbMgP2", "space_group": "P-4m2", "property": "refractive index and optical absorption", "method": {"name": "r²SCAN with spin–orbit coupling, by independent particles, with the shift that would give HSE06's gap without the coupling, and without excitons, local fields or phonons", "program": "dft", "known_error": "We have no test on compounds of ytterbium, and in our tests on 54 other crystals with direct gaps over 1.2 eV, it missed the refractive index measured below the gap by 3% on average."}, "notes": ["Each transition is smeared by 0.1 eV, which limits how well an onset is placed.", "HSE06 puts ytterbium's filled 4f levels too high, so a gap that starts from them is too narrow, and far too narrow with the coupling.", "The remaining notes are on the crystal's structure and ground state.", "r²SCAN binds trivalent Yb too weakly, by about 0.6 eV for each Yb atom beyond its usual error, and divalent YbCl₂ by 0.4, in our tests against measurement.", "r²SCAN puts ytterbium's filled 4f states too high, so the real gap may be much wider than r²SCAN's.", "The ground state's two gaps alone don't show whether spin–orbit coupling has inverted the bands.", "With spin–orbit coupling a gap in r²SCAN+rVV10 is usually too narrow, unless the bands are inverted, so it needn't be nearer the real one than the gap without."], "caution": "Some of these results are doubtful; see the notes after them.", "structure": {"cell": {"a": 4.645, "c": 7.548}, "sites": [["K", "2g", 0, 0.5, 0.3693], ["Yb", "1a", 0, 0, 0], ["Mg", "1b", 0.5, 0.5, 0], ["P", "2g", 0, 0.5, 0.8103]], "relaxed_in": "r²SCAN+rVV10", "starting_structure": "a calculated one from the Open Quantum Materials Database"}, "values": {"refractive_index_at_long_wavelengths": 2.67, "electronic_permittivity": 7.13, "refractive_index_at_589_nm": 2.34, "refractive_index_at_589_nm_by_polarisation": {"across c": 2.33, "along c": 2.37}, "birefringence_at_long_wavelengths": 0.205, "birefringence_at_589_nm": 0.041, "abbe_number": null, "onset_of_direct_absorption_at_1_per_μm_eV": 1.28, "onset_above_band_gap_eV": 0.02, "onset_of_direct_absorption_at_10_per_μm_eV": 1.39, "direct_absorption_at_589_nm_per_μm": 20, "efficiency_of_an_ideal_solar_cell_0.5_μm_thick_by_direct_absorption_percent": 32.1}, "ground_state": {"method": "r²SCAN+rVV10", "program": "dft", "energy_above_hull_meV_per_atom": 26, "magnetic_order": "none"}, "notes_on_the_results": {"notes": ["The shift to HSE06's gap, of 1.09 eV, is probably set by d or f levels. It would then be false for the other transitions, and this spectrum far from the real one.", "Every transition is moved up by 1.09 eV, which without the coupling would make the least direct gap 1.57 eV, as in HSE06. The coupling narrows r²SCAN's least direct gap by 0.29 eV, to 0.19 eV, which the shift makes 1.28 eV. It narrows r²SCAN's band gap by 0.27 eV, and the same change turns the 1.52 eV in HSE06 into 1.26 eV.", "Up to 8 eV, the mean ε₂, smoothed by 0.1 eV, has peaks of 5.2 at 1.8 eV and 12 at 5.4 eV.", "Light of 589 nm lies above the direct gap, so the index there is the real part of a complex one, which we haven't tested and which can change fast with the wavelength. The mean index doesn't rise from 656 nm to 486, where it is 2.55 and 2.15, so it has no Abbe number.", "Sunlight (AM1.5G) offers 37.3 mA/cm² above the band gap of 1.26 eV, of which a film 500 nm thick on a mirror, with no reflection at its front, absorbs 36.3. With only the radiative loss of a perfect absorber with that gap, a film's efficiency would be 32.1%. That is as uncertain as the absorption near the edge.", "Without the coupling, by the same functional and shift, absorption would reach 1 per μm at 1.58 eV, which is 0.06 eV above its band gap of 1.52 eV; at 589 nm the absorption would be 12 per μm and the index 2.77; a film's efficiency would be 29.3%.", "The shift exceeds the unshifted direct gap with the coupling, so the strength of the absorption near the edge is uncertain. r²SCAN misplaces the f levels of Yb, so the transitions from or to them are unreliable.", "HSE06's own gap with the coupling is 1.00 eV, where this spectrum takes 1.26."]}, "run_times": {"this_property": ["r²SCAN single point, 2 runs (6 atoms): 6 s (75 k-points) and 12 s (256 k-points) on 4 vCPUs (Intel Xeon).", "r²SCAN single point with band energies, 2 runs (6 atoms, 128 k-points): 11 s (bands at 17 k-points) and 20 s (bands at 88 k-points) on 4 vCPUs (Intel Xeon).", "HSE06 single point with band energies (6 atoms, 108 k-points, bands at 5 k-points): 43 s on 16 vCPUs (Intel Xeon).", "r²SCAN+SOC single point with band energies (6 atoms, 96 k-points, with a search for the band edges over many further k-points): 7 s on 16 vCPUs (Intel Xeon).", "r²SCAN+SOC single point with independent-particle optics (6 atoms, 216 k-points, 13,824-point k-mesh for the optics, 70 empty bands): 61 min on 16 vCPUs (Intel Xeon).", "r²SCAN single point with independent-particle optics (6 atoms, 216 k-points, 13,824-point k-mesh for the optics, 66 bands): 75 s on 16 vCPUs (Intel Xeon).", "r²SCAN single point with independent-particle optics (6 atoms, 192 k-points, 48-point k-mesh for the optics, 66 bands, k·p interpolation between the k-points): 32 s on 4 vCPUs (Intel Xeon).", "Together these used 17 vCPU-hours."]}}